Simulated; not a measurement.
{"reaction": "IrCp(CO)(N2) → IrCp(CO) + N2", "what": "Loss of N2 from carbonyl(cyclopentadienyl)(dinitrogen)iridium as a neutral molecule, in the gas", "ligands": {"Cp": "cyclopentadienyl", "CO": "carbonyl", "N2": "dinitrogen"}, "about": "Each species is calculated as one uncharged molecule in vacuum, in its lowest form found, whatever its form in a real solid, liquid or vapour. Molecules are chosen to fill series, and some have never been made.", "series": ["Loss of N2 from MCp(CO)(N2) as a neutral molecule, in the gas", "Loss of L from IrCp(CO)L as a neutral molecule, in the gas"], "method": {"program": "The DFT code, in Gaussian basis sets, with all electrons and scalar relativity (X2C).", "structures": "Shapes, conformers and spins were searched with the learned potential OrbMol-v2. The lowest few of each spin were then relaxed in PBE0-D3(BJ), which also gave the harmonic vibrations. That used x2c-TZVPPall on C and H, and the energies' basis on other atoms.", "energies": "Single points on those structures, each with a search for lower electronic states, in x2c-TZVPPall (quadruple zeta from K on) with added diffuse functions, and with no counterpoise correction. Open shells are unrestricted, and so is a singlet where that lowers it. Each species has the spin that is lowest in ωB97M-V, which is the main method. ωB97M(2) is a double hybrid. Its second-order term can fail badly for a partly filled d shell, above all in the first row.", "CCSD(T)": "On restricted Hartree–Fock orbitals, in x2c-TZVPPall, plus MP2's change on going to x2c-QZVPPall with added diffuse functions. Hf to Hg instead have cc-pwCVTZ-PP and cc-pwCVQZ-PP, with core potentials. The valence is correlated, with any shells just under it, and the rest is frozen. It isn't extrapolated to a complete basis.", "thermal_terms": "An ideal gas at 1 bar, of rigid rotors with PBE0-D3(BJ)'s unscaled harmonic vibrations. The entropy of modes under about 100 cm⁻¹ is damped by Grimme's formula. Only one conformer counts, so entropies and free energies of floppy molecules are rough. All the methods share these terms, and the spin–orbit shift.", "charges_and_bond_orders": "Intrinsic charges and spin populations come from the DFT code's own form of intrinsic atomic orbitals, and bond orders are Wiberg–Mayer indices in similar orbitals.", "spin_orbit_coupling": "Its shift is that of self-consistent two-component PBE0, in a triple-zeta basis with spin–orbit core potentials on heavy atoms. A light degenerate radical has its first-order lowering instead, and a free F, Cl or Br atom has its hydride's shift plus that lowering (an atom's from the DFT code's built-in PBE atom)."}, "check_against_measurements": "This reaction counts as unchecked, as the check had too few cases like it. On 25 measured binding enthalpies of neutral ligands (mostly CO on transition metals, and amines and ethers on group 13), ωB97M-V is off by a mean of 13 kJ/mol (12%), and misses the marks that were set beforehand.", "check_of_the_search": "Of 139 random reactions that were searched again, with 2.5 times the effort and other random starts, 0 of 263 species and 2 of 32 saddles came out over 4 kJ/mol lower. The largest fall in a barrier was 41 kJ/mol (13%). The reaction enthalpies moved by a mean of 0.1 kJ/mol (0.04%). That leaves out 1 whose repeat hadn't ended.", "doubts": ["Some of these results are doubtful; see the notes after them."], "products_less_reactants": {"enthalpy_at_298_K_kJ_per_mol": {"ωB97M-V": 118.3, "PBE0-D3(BJ)": 141.3, "r²SCAN-D4": 143.7, "ωB97M(2)": 142.5, "CCSD(T)": 130.8}, "agreement": "The 5 values agree on its sign. They span 25 kJ/mol, or 21% of ωB97M-V's.", "its_parts_kJ_per_mol": {"ωB97M-V electronic energy": 133.7, "spin–orbit shift": -8.5, "PBE0-D3(BJ) zero-point energy": -10.2, "heating to 298 K": 3.3}, "PBE0-D3(BJ)_entropy_at_298_K_J_per_mol_K": 155, "ωB97M-V_Gibbs_energy_at_1_bar_kJ_per_mol": {"298 K": 72, "500 K": 40, "700 K": 9}, "D3(BJ)_dispersion's_part_of_PBE0's_value_kJ_per_mol": 8.8}, "the_broken_bond_in_PBE0-D3(BJ)": {"ligand": "N2", "distances_Å": {"Ir–N": 1.907}, "bond_order": 0.69, "relaxed_force_constant_N_per_m": 300, "ligand's_intrinsic_charge_e": -0.08, "ligand's_Bader_charge_e": -0.22, "electronic_energy_to_part_the_unrelaxed_fragments_kJ_per_mol": 167, "their_relaxation_afterwards_kJ_per_mol": {"the rest": -9, "the ligand": -2}}, "ceilings_on_the_rate": {"method": "A rough ceiling, as no path was searched: the equilibrium constant, times the rate at which the two products would rejoin if every collision of hard spheres 5 Å across did so, and at most kT/h. A barrier to rejoining, a change of spin or the need to line up makes the real rate lower, perhaps by powers of ten. It's the forward rate alone, in the high-pressure limit, so a small molecule at a reactor's pressure can be far slower, and a surface far faster. The rates aren't checked against measurements, and an error of 10 kJ/mol changes one 8-fold at 300 °C. The methods share their entropies, whose error can be tenfold too, and isn't in the spread.", "200 °C": {"log10_of_the_rate_per_s": {"ωB97M-V": 5.0, "PBE0-D3(BJ)": 2.4, "r²SCAN-D4": 2.2, "ωB97M(2)": 2.3, "CCSD(T)": 3.6}, "spread_across_methods_in_powers_of_ten": 2.8, "in_ωB97M-V": {"set_by": "the products' parting", "ΔH_kJ_per_mol": 117, "log10_of_the_prefactor_of_exp(−ΔH/RT)_per_s": 17.9}}, "300 °C": {"log10_of_the_rate_per_s": {"ωB97M-V": 7.2, "PBE0-D3(BJ)": 5.1, "r²SCAN-D4": 4.9, "ωB97M(2)": 5.0, "CCSD(T)": 6.1}, "spread_across_methods_in_powers_of_ten": 2.3, "in_ωB97M-V": {"set_by": "the products' parting", "ΔH_kJ_per_mol": 117, "log10_of_the_prefactor_of_exp(−ΔH/RT)_per_s": 17.8}}, "400 °C": {"log10_of_the_rate_per_s": {"ωB97M-V": 8.8, "PBE0-D3(BJ)": 7.0, "r²SCAN-D4": 6.8, "ωB97M(2)": 6.9, "CCSD(T)": 7.8}, "spread_across_methods_in_powers_of_ten": 2.0, "in_ωB97M-V": {"set_by": "the products' parting", "ΔH_kJ_per_mol": 116, "log10_of_the_prefactor_of_exp(−ΔH/RT)_per_s": 17.7}}}, "species": [{"species": "IrCp(CO)(N2)", "name": "carbonyl(cyclopentadienyl)(dinitrogen)iridium", "formula": "C6H5IrN2O", "spin": "singlet", "spins_tried": ["singlet", "triplet"], "starts_relaxed": {"by the learned potential": 29, "by DFT, until clearly higher": 2}, "in_PBE0-D3(BJ)": {"bonds_to_the_centre": [{"ligand": "Cp", "count": 1, "binds": "by 5 of its 5 possible donor atoms", "distances_Å": {"Ir–C": [2.193, 2.238, 2.256, 2.279, 2.297]}, "sum_of_those_bonds'_orders": 1.19, "ligand's_intrinsic_charge_e": -0.38}, {"ligand": "CO", "count": 1, "distances_Å": {"Ir–C": 1.835}, "bond_order": 1.19, "relaxed_force_constant_N_per_m": 442, "ligand's_intrinsic_charge_e": -0.16}, {"ligand": "N2", "count": 1, "distances_Å": {"Ir–N": 1.907}, "bond_order": 0.69, "relaxed_force_constant_N_per_m": 300, "ligand's_intrinsic_charge_e": -0.08}], "angles_degrees": {"C–Ir–Cp": [136], "C–Ir–N": [90], "Cp–Ir–N": [134]}, "centre's_charge_e": {"intrinsic": 0.62, "Bader": 0.6}, "dipole_moment_D": 3.47, "highest_filled_level_eV": -5.66, "orbital_gap_eV": 4.9, "zero_point_energy_kJ_per_mol": 267.0, "entropy_at_298_K_J_per_mol_K": 413, "strongest_harmonic_infrared_bands_[cm⁻¹,km/mol]": [[457, 28], [594, 25], [818, 56], [2087, 1000], [2300, 541]], "atoms_Å": "Ir 0.000 0.000 0.000; C 1.409 -1.532 0.689; C 1.362 -0.571 1.736; C 0.018 -0.532 2.192; C -0.738 -1.549 1.526; C 0.115 -2.157 0.584; H 2.282 -1.805 0.119; H 2.177 0.043 2.082; H -0.364 0.127 2.957; H -1.778 -1.780 1.690; H -0.146 -2.951 -0.096; C 0.354 0.202 -1.789; O 0.583 0.312 -2.910; N -1.029 1.605 -0.036; N -1.625 2.538 -0.020"}}, {"species": "IrCp(CO)", "name": "carbonyl(cyclopentadienyl)iridium", "formula": "C6H5IrO", "spin": "triplet", "⟨S²⟩_in_ωB97M-V": 2.006, "spins_tried": ["singlet", "triplet"], "electronic_energies_of_other_low_spins_over_this_one_kJ_per_mol": {"broken-symmetry singlet (a mixture of spins, with ⟨S²⟩ = 0.63 in ωB97M-V)": {"ωB97M-V": 8.4, "PBE0-D3(BJ)": 7.5, "r²SCAN-D4": 9.2, "ωB97M(2)": 5.5}}, "starts_relaxed": {"by the learned potential": 82, "by DFT, until clearly higher": 2}, "in_PBE0-D3(BJ)": {"bonds_to_the_centre": [{"ligand": "Cp", "count": 1, "binds": "by 5 of its 5 possible donor atoms", "distances_Å": {"Ir–C": [2.229, 2.241, 2.242, 2.26, 2.26]}, "sum_of_those_bonds'_orders": 1.54, "ligand's_intrinsic_charge_e": -0.31}, {"ligand": "CO", "count": 1, "distances_Å": {"Ir–C": 1.846}, "bond_order": 1.23, "relaxed_force_constant_N_per_m": 412, "ligand's_intrinsic_charge_e": -0.17}], "angles_degrees": {"C–Ir–Cp": [141]}, "centre's_charge_e": {"intrinsic": 0.48, "Bader": 0.36}, "centre's_intrinsic_spin_population": 1.3, "dipole_moment_D": 3.27, "highest_filled_level_eV": -5.59, "orbital_gap_eV": 2.76, "zero_point_energy_kJ_per_mol": 241.9, "entropy_at_298_K_J_per_mol_K": 377, "strongest_harmonic_infrared_bands_[cm⁻¹,km/mol]": [[531, 17], [543, 12], [825, 65], [1023, 26], [2082, 1202]], "atoms_Å": "Ir 0.000 0.000 0.000; C 2.228 -0.115 0.357; C 1.585 -1.145 1.095; C 0.714 -0.533 2.043; C 0.826 0.880 1.889; C 1.759 1.138 0.847; H 2.937 -0.258 -0.443; H 1.730 -2.204 0.956; H 0.101 -1.047 2.766; H 0.293 1.625 2.457; H 2.049 2.111 0.486; C -0.408 0.523 -1.723; O -0.599 0.874 -2.799"}}, {"species": "N2", "name": "nitrogen", "formula": "N2", "smiles": "N#N", "spin": "singlet"}], "notes_on_the_results": {"doubts": ["In ωB97M-V the broken-symmetry singlet (a mixture of spins, with ⟨S²⟩ = 0.63 in ωB97M-V) of IrCp(CO) is only 8 kJ/mol higher, which is too little to be sure of its spin."]}, "run_times": ["search over shapes, conformers and spins, with the learned potential OrbMol-v2, 3 runs (2 to 15 atoms): 12 to 153 s each on 4 vCPUs (AMD EPYC).", "PBE0-D3(BJ) relaxations and vibrations, in the DFT code, 2 runs (13 to 15 atoms): 570 to 584 s each on 8 vCPUs (AMD EPYC).", "single points in four functionals, with PBE0's charges and bond orders, in the DFT code, 3 runs (13 to 15 atoms): 211 to 322 s each on 8 vCPUs (AMD EPYC).", "PBE0-D3(BJ) relaxations and vibrations, in the DFT code (2 atoms): 4 s on 4 vCPUs (AMD EPYC).", "single points in four functionals, with PBE0's charges and bond orders, in the DFT code (2 atoms): 9 s on 4 vCPUs (AMD EPYC).", "PBE0 single points without and with spin–orbit coupling, in the DFT code (15 atoms): 19 s on 8 vCPUs (AMD EPYC).", "CCSD(T) in a triple-zeta basis, and MP2 in a quadruple-zeta one, in the DFT code, 2 runs (13 to 15 atoms): 329 to 778 s each on 32 vCPUs (AMD EPYC).", "PBE0 single points without and with spin–orbit coupling, in the DFT code, 2 runs (2 to 13 atoms): 3 to 84 s each on 4 vCPUs (AMD EPYC).", "CCSD(T) in a triple-zeta basis, and MP2 in a quadruple-zeta one, in the DFT code, in which at least one calculation stopped for want of memory (13 atoms): 195 s on 16 vCPUs (AMD EPYC).", "CCSD(T) in a triple-zeta basis, and MP2 in a quadruple-zeta one, in the DFT code (2 atoms): 3 s on 4 vCPUs (AMD EPYC).", "PBE0-D3(BJ) single points of the two unrelaxed fragments, in the DFT code (13 atoms): 19 s on 4 vCPUs (AMD EPYC)."]}